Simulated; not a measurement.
{"formula": "Nb2MnCo3", "space_group": "R-3m", "property": "a calculation that gave no result", "of": {"calculation": "magnetocrystalline anisotropy", "settings": {"functional": "r2SCAN", "self-consistent": false}}, "method": {"name": "magnetocrystalline anisotropy, for the crystal as relaxed in r²SCAN", "program": "dft"}, "notes": ["The remaining notes are on the crystal's structure and ground state.", "r²SCAN puts the magnetic metals Cr, Fe and Co too low in energy beside many of their compounds, so one that has been made can seem unstable, most of all where that element is among its competing phases.", "r²SCAN can give a metal moments that are too large, or that the real one lacks, and can choose the wrong order."], "caution": "The crystal's structure or ground state is in some doubt; see the notes after the results.", "structure": {"cell": {"a": 4.859, "c": 11.618}, "sites": [["Nb", "6c", 0, 0, 0.3738], ["Mn", "3a", 0, 0, 0], ["Co", "9d", 0.5, 0, 0.5]], "relaxed_in": "r²SCAN", "starting_structure": "a calculated one from the Alexandria database"}, "ground_state": {"method": "r²SCAN", "program": "dft", "energy_above_hull_meV_per_atom": 122, "magnetic_order": "antiferromagnetic", "kind_of_order_is_decided_in_this_method": false}, "notes_on_the_results": {"notes": ["The anisotropy is not settled, since the spins' response to spin–orbit coupling comes out unstable. An unstable response may be the method's fault, or the calculated collinear order may be no minimum.", "The remaining notes are on the crystal's structure and ground state.", "The magnetic order is undecided, since the lowest states are too close to rank with confidence.", "In its magnetic order, a distortion strains the crystal by up to 1.7% and shifts atoms by up to 0.05 Å, which is averaged out in the structure that is given."]}, "run_times": {"this_calculation": ["r²SCAN single point with force-theorem magnetic anisotropy, stopped by an error, 3 runs (12 atoms, 256 k-points, spin-polarised): 87 s to 2.4 min each on 16 vCPUs, summing to 6.2 min."]}}